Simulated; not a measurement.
{"formula": "Ni2CoSi", "space_group": "P4/mmm", "property": "electric field gradients and quadrupole couplings", "method": {"name": "r²SCAN", "program": "our DFT code", "known_error": "In our tests on 74 crystals, none a known magnet or with a U, 83 quadrupole couplings lay typically 10% from the measured ones, but small ones can be far off, and in four salts with nearly degenerate d orbitals Fe's Mössbauer splittings were mostly 1.6 to 3 times too large."}, "notes": ["The gradients are for atoms at rest. Vzz is the tensor's principal value of largest size. A coupling is the size of eQVzz/h, for the isotope's tabulated quadrupole moment Q (Stone, IAEA, INDC(NDS)-0833, 2021).", "The gradient at Ni is less sure than the known error says. In our repeats of gradients over 0.3 × 10²¹ V/m² that passed our other checks, our DFT code's and VASP's sizes differed by over a quarter at 17 of 48 sites of Ni and 12 of 44 of Ir, against 4% of all others.", "The remaining notes are on the crystal's structure and ground state.", "r²SCAN puts the magnetic metals Cr, Fe and Co too low in energy beside many of their compounds, so one that has been made can seem unstable, most of all where that element is among its competing phases.", "r²SCAN can give a metal moments that are too large, or that the real one lacks, and can choose the wrong order."], "caution": "Some of these results are doubtful; see the notes after them.", "values": {"sites": {"Ni": {"Vzz_1e21_V_per_m2": -3.48, "asymmetry": 0.55, "isotope": "61Ni", "quadrupole_coupling_size_MHz": 13.6, "highest_NQR_line_MHz": 7.16}, "Co": {"Vzz_1e21_V_per_m2": -3.94, "asymmetry": 0.0, "Vzz_axis": "along c", "isotope": "59Co", "quadrupole_coupling_size_MHz": 40.0, "highest_NQR_line_MHz": 8.57}, "Si": {"Vzz_1e21_V_per_m2": 0.53, "asymmetry": 0.0}}}, "structure": {"cell": {"a": 3.437, "c": 3.534}, "sites": [["Ni", "2e", 0, 0.5, 0.5], ["Co", "1a", 0, 0, 0], ["Si", "1c", 0.5, 0.5, 0]], "relaxed_in": "r²SCAN", "starting_structure": "a calculated one from the Alexandria database"}, "ground_state": {"method": "r²SCAN", "program": "our DFT code", "energy_above_hull_meV_per_atom": 69, "magnetic_order": "antiferromagnetic"}, "notes_on_the_results": {"notes": ["By Löwdin's projections, Co's d orbitals hold 7.90 electrons, and dxy + dx²−y² − (dxz + dyz)/2 − dz² is +0.01, with z along the axis of Vzz. These counts move charge from anions to cations, so they compare only between sites with like neighbours, and to about 0.03 electron. A positive imbalance makes Vzz more positive, but uneven p orbitals, which aren't counted, often outweigh it.", "At Ni and Si, a coarser mesh of k-points may change the gradient by up to a quarter, or by 0.04 × 10²¹ V/m² where it is small.", "The gradients are those of the magnetic state, whose order, uneven filling of the orbitals or slight distortion can give a site a gradient or an asymmetry that the structure's symmetry forbids. Where it makes a site's atoms differ, the largest is given. Vzz runs from −3.48 to −3.26 at Ni. An NQR line leaves out the hyperfine field of that order, which would split it."]}, "run_times": {"this_property": ["Our DFT code, r²SCAN single point with electric field gradients, 2 runs (16 atoms, spin-polarised): 23 s (512 k-points) and 48 s (1,176 k-points) on 16 vCPUs (AMD EPYC).", "Our DFT code, r²SCAN single point (16 atoms, 1,350 k-points, spin-polarised): 65 s on 16 vCPUs (AMD EPYC).", "Together these used 36 vCPU-minutes."]}}